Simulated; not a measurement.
{"formula": "Ti6CuGa2", "space_group": "P-62m", "property": "electric field gradients and quadrupole couplings", "method": {"name": "r²SCAN", "program": "dft", "known_error": "In our tests on 74 crystals, none a known magnet or with a U, 83 quadrupole couplings lay typically 10% from the measured ones, but small ones can be far off, and in four salts with nearly degenerate d orbitals Fe's Mössbauer splittings were mostly 1.6 to 3 times too large."}, "notes": ["The gradients are for atoms at rest. Vzz is the tensor's principal value of largest size. A coupling is the size of eQVzz/h, for the isotope's tabulated quadrupole moment Q (Stone, IAEA, INDC(NDS)-0833, 2021). A site's number counts its element's sites in the structure's order.", "The gradients are those of the magnetic state, whose order, uneven filling of the orbitals or slight distortion can give a site a gradient or an asymmetry that the structure's symmetry forbids. Where it makes a site's atoms differ, the largest is given. An NQR line leaves out the hyperfine field of that order, which would split it.", "The remaining notes are on the crystal's structure and ground state.", "r²SCAN can give a metal moments that are too large, or that the real one lacks, and can choose the wrong order."], "caution": "Some of these results are doubtful; see the notes after them.", "values": {"sites": {"Ti1": {"Vzz_1e21_V_per_m2": -3.0, "asymmetry": 0.88, "isotope": "49Ti", "quadrupole_coupling_size_MHz": 17.9, "highest_NQR_line_MHz": 3.53}, "Ti2": {"Vzz_1e21_V_per_m2": -1.11, "asymmetry": 0.4, "isotope": "49Ti", "quadrupole_coupling_size_MHz": 6.65, "highest_NQR_line_MHz": 1.4}, "Cu": {"Vzz_1e21_V_per_m2": 6.34, "asymmetry": 0.0, "Vzz_axis": "along c", "isotope": "63Cu", "quadrupole_coupling_size_MHz": 33.7, "highest_NQR_line_MHz": 16.9}, "Ga": {"Vzz_1e21_V_per_m2": 10.5, "asymmetry": 0.0, "isotope": "69Ga", "quadrupole_coupling_size_MHz": 43.4, "highest_NQR_line_MHz": 21.7}}}, "structure": {"cell": {"a": 7.3, "c": 3.153}, "sites": [["Ti", "3f", 0.396, 0, 0], ["Ti", "3g", 0.7334, 0, 0.5], ["Cu", "1a", 0, 0, 0], ["Ga", "2d", "1/3", "2/3", 0.5]], "relaxed_in": "r²SCAN", "starting_structure": "a calculated one from the Alexandria database"}, "ground_state": {"method": "r²SCAN", "program": "dft", "energy_above_hull_meV_per_atom": 51, "magnetic_order": "antiferromagnetic"}, "notes_on_the_results": {"notes": ["By Löwdin's projections, Cu's d orbitals hold 9.57 electrons, and dxy + dx²−y² − (dxz + dyz)/2 − dz² is −0.01, with z along the axis of Vzz. These counts move charge from anions to cations, so they compare only between sites with like neighbours, and to about 0.03 electron. A positive imbalance makes Vzz more positive, but uneven p orbitals, which aren't counted, often outweigh it.", "At Ti1, Ti2 and Ga, a coarser mesh of k-points may change the gradient by up to a quarter, or by 0.04 × 10²¹ V/m² where it is small.", "Where the asymmetry is near 1, Vzz's sign and axis say little."]}, "run_times": {"this_property": ["r²SCAN single point with electric field gradients, 2 runs (18 atoms, spin-polarised): 40 s (392 k-points) and 2.1 min (810 k-points) on 16 vCPUs.", "r²SCAN single point (18 atoms, 392 k-points, spin-polarised): 36 s on 16 vCPUs (AMD EPYC).", "Together these used 54 vCPU-minutes."]}}